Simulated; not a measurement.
{"conductor": "Cu (fcc)", "boundary": "Σ11 (995)/(-3 -3 13)[1-10] asymmetric tilt boundary", "disorientation_deg": 50.5, "series": ["The resistance of grain boundaries in Cu (fcc): the misorientation of the (113) twin, on other planes through [1-10]", "The resistance of the Σ11 (995)/(-3 -3 13)[1-10] asymmetric tilt boundary in cubic conductors"], "method": "Landauer transmission at zero bias between two semi-infinite perfect crystals, from plane-wave PAW DFT in our DFT code, in r²SCAN, PBEsol and LAK (the meta-GGA of Lebeda, Aschebrock and Kümmel), all on one structure. The junction's potential comes from a slab of 215 atoms, with about 15 Å or more of each crystal, k-points that span 38 Å or more, a Gaussian smearing of 0.1 eV and no search for lower electronic states. Each crystal's potential comes from a bulk run of its own. The plane waves fade out smoothly around 450 eV in r²SCAN, 360 eV in PBEsol and 570 eV in LAK. The conductance per area, G, is averaged over the electrons' energies at 300 K, with the atoms at rest, and is summed over 911 inequivalent k-points in r²SCAN, which the program refined. With G₁ and G₂ the perfect crystals' ballistic conductances, the specific resistance is 1/G − (1/G₁ + 1/G₂)/2, a formula that takes the arriving electrons' directions to be randomised. 1 fΩ m² is 10⁻¹⁵ Ω m². In r²SCAN, PBEsol and LAK we left out the program's second self-consistent run, at 300 K and on refined k-points.", "structure_found_by": "The clean boundary is flat, ordered and at 0 K. 7,526 trials on interatomic potentials, ranked by the learned potential PET-MAD, proposed its forms. r²SCAN relaxed the best in a periodic bicrystal, whose boundaries are about 14 Å apart, and this is the lowest that ended soundly, or the simplest that ties with it. It was then set between two perfect crystals at r²SCAN's lattice, which were held at the offset of that bicrystal's grains, and r²SCAN relaxed the 27 Å between them again, in a slab with about 7 Å or more of each.", "tests": "On 15 ordered grain boundaries in 11 conductors, 25 Å of each crystal in the slab changed the resistance by at most 0.5%. Relaxing a region about 10 Å thicker around each of those boundaries changed its resistance by at most 2%. As a second code, SIESTA with TBtrans repeated 200 of our smaller ordered boundaries in PBEsol, on the same structures and by the same formula. Of those, 95 had a guest, and 183 were drawn at random. It gave no result on 2 more. Our DFT code's whole resistance differed from SIESTA's by a median 1.3%, and by at most 20%.", "lab_check": "This method missed its lab check. As a share of what measured polycrystals show for each boundary crossed, which is itself uncertain by up to twofold, the median resistance of clean coincidence boundaries was about 90% in Al, 20% in Cu and 20% in Ni. Against less certain measurements it was about 50% in Au and 80% in Mo. Aluminium's coherent twin resisted 9 times as much as in its one measurement, in each of two programs. Earlier studies by this method missed too, as real boundaries in bulk metals resisted more than the calculated ones.", "doubts": ["Some of these results are doubtful; see the notes after them."], "results": {"r²SCAN": {"specific_resistance_fOhm_m2": 0.156, "conductance_per_fOhm_m2": 0.9631, "perfect_crystal's_ballistic_conductance_per_fOhm_m2": 1.13, "percent_of_channels_reflected": 15.0, "percent_that_must_reflect_for_want_of_a_channel_at_the_same_wavevector_of_this_cell": 6.0, "program's_estimate_of_the_k_sum's_error_in_the_conductance_percent": 0.3}, "PBEsol": {"specific_resistance_fOhm_m2": 0.155, "conductance_per_fOhm_m2": 0.9649, "perfect_crystal's_ballistic_conductance_per_fOhm_m2": 1.13, "percent_of_channels_reflected": 15.0, "percent_that_must_reflect_for_want_of_a_channel_at_the_same_wavevector_of_this_cell": 6.0, "program's_estimate_of_the_k_sum's_error_in_the_conductance_percent": 0.3}, "LAK": {"specific_resistance_fOhm_m2": 0.16, "conductance_per_fOhm_m2": 0.9577, "perfect_crystal's_ballistic_conductance_per_fOhm_m2": {"lower grain": 1.13, "upper grain": 1.13}, "percent_of_channels_reflected": {"lower grain": 15.5, "upper grain": 15.2}, "percent_that_must_reflect_for_want_of_a_channel_at_the_same_wavevector_of_this_cell": {"lower grain": 6.0, "upper grain": 6.0}, "program's_estimate_of_the_k_sum's_error_in_the_conductance_percent": 0.2}}, "range_across_methods_as_percent_of_their_mean": 3.2, "resistivity_that_one_such_boundary_across_a_line_every_10_nm_would_add_uOhm_cm": {"r²SCAN": 1.56, "PBEsol": 1.55, "LAK": 1.6}, "the_boundary": {"about": "In r²SCAN, for the clean boundary in the periodic bicrystal. A bond joins atoms within 3.05 Å. An atom is disturbed if its neighbours lie, as a root mean square, over a tenth of the shortest bond from their places in either grain. The grains are distorted even in their middles, so the bicrystal's two boundaries interact. ", "lattice_constants_A": [3.576, 3.576, 3.576], "energy_J_m2": 0.689, "excess_volume_A3_per_A2": 0.11, "repeat's_area_A2": 43.7, "the_boundary's_plane_is": "no mirror or glide plane", "disturbed_atoms_per_nm2": 52.6, "net_bonds_missing_per_nm2": 6.9, "shortest_distances_A": {"bicrystal": {"Cu–Cu": 2.32}, "bulk": {"Cu–Cu": 2.53}}}, "its_electrons": {"method": "r²SCAN", "percent_reflected_at_0.15_eV_below_the_Fermi_level_at_it_and_0.15_eV_above": [14, 15, 16], "least_and_most_Bader_charge_e": {"between_the_crystals": {"Cu": [-0.04, 0.03]}, "in_the_lower_crystal": {"Cu": 0.0}}}, "structure": {"repeat_in_the_plane_A": [[2.5284, 0.0, 0.0], [-1.2642, 17.2875, 0.0]], "lower_crystal": {"fills_the_heights_below_A": 1.1, "vectors_A": [[-2.5284, 0.0, 0.0], [1.2642, -17.2875, 0.0], [0.0, -7.5806, 0.2615]], "atoms_A": [["Cu", 1.896, 8.644, 7.245]]}, "atoms_between_A": [["Cu", -0.632, 10.123, 1.226], ["Cu", 1.896, 2.545, 1.501], ["Cu", 0.632, 12.26, 1.739], ["Cu", 0.632, 4.659, 2.035], ["Cu", -0.632, 14.4, 2.259], ["Cu", 1.896, 6.776, 2.553], ["Cu", 0.632, 16.531, 2.792], ["Cu", 0.632, 8.906, 3.052], ["Cu", 0.632, 1.361, 3.334], ["Cu", -0.632, 11.057, 3.551], ["Cu", 1.896, 3.465, 3.889], ["Cu", 0.632, 13.211, 4.061], ["Cu", 0.632, 5.57, 4.416], ["Cu", -0.632, 15.352, 4.602], ["Cu", 1.896, 7.694, 4.901], ["Cu", 1.896, 0.184, 5.162], ["Cu", 0.632, 9.844, 5.365], ["Cu", 0.632, 2.279, 5.739], ["Cu", -0.632, 12.015, 5.855], ["Cu", 1.896, 4.375, 6.292], ["Cu", 0.632, 14.164, 6.395], ["Cu", 0.632, 6.487, 6.777], ["Cu", -0.632, 16.292, 6.971], ["Cu", -0.632, 8.631, 7.204], ["Cu", 0.632, 10.808, 7.639], ["Cu", 1.896, 1.098, 7.582], ["Cu", -0.632, 12.959, 8.172], ["Cu", 0.632, 3.185, 8.161], ["Cu", 0.632, 15.094, 8.754], ["Cu", 1.896, 5.306, 8.685], ["Cu", 0.632, 7.437, 9.089], ["Cu", -0.632, 17.192, 9.4], ["Cu", -0.632, 9.628, 9.443], ["Cu", 0.632, 11.738, 9.94], ["Cu", 1.896, 1.991, 10.045], ["Cu", -0.632, 13.861, 10.507], ["Cu", 0.632, 4.092, 10.533], ["Cu", 1.896, 6.335, 11.071], ["Cu", 0.632, 15.931, 11.166], ["Cu", 0.632, 8.552, 11.273], ["Cu", -0.632, 10.585, 11.784], ["Cu", 0.632, 0.744, 11.848], ["Cu", 0.632, 12.616, 12.238], ["Cu", 1.896, 2.79, 12.612], ["Cu", 0.632, 4.923, 12.771], ["Cu", -0.632, 14.603, 12.953], ["Cu", 0.632, 7.343, 13.244], ["Cu", 0.632, 16.636, 13.544], ["Cu", 0.632, 10.004, 13.814], ["Cu", -0.632, 12.378, 14.295], ["Cu", 0.632, 1.344, 14.374], ["Cu", 1.896, 5.758, 14.693], ["Cu", 0.632, 3.681, 15.012], ["Cu", 0.632, 14.579, 15.14], ["Cu", 1.896, 8.254, 15.17], ["Cu", 0.632, 17.022, 15.924], ["Cu", -0.632, 10.602, 15.923], ["Cu", 1.896, 2.128, 16.54], ["Cu", 0.632, 6.548, 16.57], ["Cu", -0.632, 12.975, 16.641], ["Cu", 1.896, 4.528, 17.229], ["Cu", -0.632, 15.349, 17.271], ["Cu", 0.632, 8.901, 17.25], ["Cu", 0.632, 0.475, 17.999], ["Cu", 0.632, 11.277, 17.98], ["Cu", 1.896, 7.142, 18.547], ["Cu", 0.632, 2.874, 18.679], ["Cu", 0.632, 13.671, 18.696], ["Cu", 0.632, 5.242, 19.465], ["Cu", 0.632, 16.061, 19.369], ["Cu", -0.632, 9.54, 19.297], ["Cu", 1.896, 1.175, 20.091], ["Cu", -0.632, 11.939, 20.034], ["Cu", 0.632, 7.757, 20.555], ["Cu", 1.896, 3.552, 20.836], ["Cu", -0.632, 14.345, 20.753], ["Cu", -0.632, 16.741, 21.462], ["Cu", 0.632, 10.182, 21.34], ["Cu", 1.896, 5.931, 21.644], ["Cu", 0.632, 12.596, 22.085], ["Cu", 0.632, 1.84, 22.206], ["Cu", 1.896, 8.397, 22.591], ["Cu", 0.632, 15.004, 22.82], ["Cu", 0.632, 4.219, 22.979], ["Cu", -0.632, 10.83, 23.388], ["Cu", 1.896, 0.109, 23.559], ["Cu", 0.632, 6.611, 23.783], ["Cu", -0.632, 13.245, 24.142], ["Cu", 1.896, 2.495, 24.32], ["Cu", 0.632, 9.049, 24.647], ["Cu", -0.632, 15.65, 24.894], ["Cu", 1.896, 4.883, 25.105], ["Cu", 0.632, 11.478, 25.443], ["Cu", 0.632, 0.758, 25.656], ["Cu", 1.896, 7.284, 25.901], ["Cu", 0.632, 13.89, 26.205], ["Cu", 0.632, 3.148, 26.429], ["Cu", -0.632, 9.708, 26.715], ["Cu", 0.632, 16.292, 26.973], ["Cu", 0.632, 5.548, 27.216], ["Cu", -0.632, 12.125, 27.508]], "upper_crystal": {"fills_the_heights_above_A": 27.619, "vectors_A": [[2.5284, 0.0, 0.0], [-1.2642, 17.2875, 0.0], [-1.2642, 6.5637, 0.2615]], "atoms_A": [["Cu", 3.16, -0.543, 21.474]]}}, "notes_on_the_results": {"doubts": ["The bicrystal in which it was searched was distorted even in its grains' middles, so thicker grains may have another form.", "An atom moved by 0.2 Å in the last relaxation, so this form differs from the bicrystal's."]}, "run_times": ["r²SCAN relaxation between two leads, in our DFT code (155 atoms): 24 s on one H200.", "r²SCAN transmission in our DFT code (215 atoms): 5,066 s on 32 vCPUs (Intel Xeon).", "PBEsol transmission in our DFT code (215 atoms): 8,266 s on 32 vCPUs (Intel Xeon).", "LAK transmission in our DFT code, in which at least one calculation stopped for want of memory (215 atoms): 735 s on 32 vCPUs (Intel Xeon).", "LAK transmission in our DFT code (215 atoms): 404 s on one H100."]}